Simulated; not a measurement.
{"formula": "RbCrO3Cl", "space_group": "P2_1/c", "property": "large polarons", "method": {"name": "r²SCAN, by Fröhlich's model and Feynman's solution of it, from the band masses, the Born charges and the vibrations at Γ", "program": "dft", "known_error": "In our tests on six simple semiconductors and halides, the electrons' coupling lay within 20% of the value that follows from measurements in five (listed by Devreese, arXiv:cond-mat/0004497) and was half of it in CuCl (whose measured phonon we took from memory), and holes, edges of d or f bands and compounds of Pb, Bi or Po weren't tested."}, "notes": ["Masses are in electron masses, at the polar phonons' energy from each band edge, and α is the Fröhlich coupling. The model leaves out short-range forces, which can trap a carrier whatever its α.", "Here k is in the reciprocal vectors of the cell that is given.", "The remaining notes are on the crystal's structure and ground state.", "In a chromate or an alkali metal's vanadate, the gap in r²SCAN can be too wide, as four were by 15 to 23% in our tests."], "values": {"electron_frohlich_coupling": 15.6, "electron_polaron_binding_meV": null, "electron_polaron_mass_m_e": null, "hole_frohlich_coupling": 18.5, "hole_polaron_binding_meV": null, "hole_polaron_mass_m_e": null, "mean_longitudinal_polar_phonon_meV": 20}, "structure": {"cell": {"a": 8.038, "b": 7.583, "c": 8.023, "beta": 90.9}, "sites": [["Rb", "4e", 0.1833, 0.1446, 0.1353], ["Cr", "4e", 0.2223, 0.6275, 0.1299], ["Cl", "4e", 0.4521, 0.7213, 0.6411], ["O", "4e", 0.0718, 0.7341, 0.6178], ["O", "4e", 0.2072, 0.5113, 0.2953], ["O", "4e", 0.2233, 0.5011, 0.9707]], "relaxed_in": "r²SCAN", "starting_structure": "a measured one from the Crystallography Open Database"}, "ground_state": {"method": "r²SCAN", "program": "dft", "energy_above_hull_meV_per_atom": 5, "magnetic_order": "none"}, "notes_on_the_results": {"notes": ["ε∞ is 2.68 and ε₀ is 5.21, and 1/ε∞ − 1/ε₀, as a mean over directions, is 0.180. The longitudinal polar modes that screen most lie between 10 and 127 meV. One mean stands for them only roughly.", "Electrons, at the zone-boundary point k = (0.5, 0, 0): the conductivity mass is 6.5, and α uses ⟨√m⟩² = 9.3. Summed over the polar modes, α is 15.62, and with a mean phonon of 20 meV the length √(ħ/2mω) is 4.5 Å. The polaron is bound by 574 meV, and its mass is 9000. With the band's anisotropy, the coupling adds to the polaron's mass, to first order, as α = 19.87 would in a round band. By direction and band, the masses run from about 2.9 to 29 or more, so one mass stands for them only roughly. The polaron's binding and mass count as no value, since so strongly coupled a carrier may well trap itself and hop, which a large polaron's model doesn't describe.", "Holes, at the zone-boundary point k = (0, 0.5, 0): the conductivity mass is 8.9, and α uses ⟨√m⟩² = 12, over 2 bands. Summed over the polar modes, α is 18.53, and with a mean phonon of 20 meV the length √(ħ/2mω) is 4.0 Å. The polaron is bound by 767 meV, and its mass is 38000. With the band's anisotropy, the coupling adds to the polaron's mass, to first order, as α = 27.53 would in a round band. The bands' mixing, which is left out, would make the polaron heavier. By direction and band, the masses run from about 3.2 to 190 or more, so one mass stands for them only roughly. The polaron's binding and mass count as no value, since so strongly coupled a carrier may well trap itself and hop, which a large polaron's model doesn't describe. Many carriers would lie further from the edge than the band was followed, so the conductivity mass and the polaron's mass are rough. At the zone-boundary point k = (0.5, 0, 0) the valence bands are within 0.03 eV of this edge, which a parabola with that conductivity mass wouldn't be, so the holes' values are rough.", "Each band within 0.12 eV of an edge is calculated out to 0.4 Å⁻¹ from it, and interpolated smoothly between the calculated directions. The conductivity mass is from the carriers' mean squared speed in those bands, by Boltzmann's weights. Their kT is set to two fifths of the phonons' energy, so that a parabolic band's current would be carried at that energy.", "For the coupling and the range of masses, a band is taken as a parabola in each direction, which understates α and the polaron's mass where it flattens further out. Where it doesn't reach the phonons' energy, the parabola is fitted where it comes nearest to that, and is rough. In the coupling, a split-off band counts by its Boltzmann factor at 300 K, or is left out if it's over 0.04 eV away and flat in some direction. A polaron's mass is the conductivity mass times the factor that Feynman's whole solution gives for the ellipsoid that best fits its band."]}, "run_times": {"this_property": ["r²SCAN DFPT Γ-point phonons, permittivity and Born charges with their ground state (24 atoms, 3×3×3 k-mesh, further k-points of its own for the field's response): 56 s on 16 vCPUs (AMD EPYC).", "r²SCAN single point with band energies, 2 runs (24 atoms, 3×3×3 k-mesh, bands at 105 k-points): 17 to 20 s each on 16 vCPUs (AMD EPYC).", "Together these used 25 vCPU-minutes."]}}